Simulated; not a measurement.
{"formula": "Mg3Hf2ZrN6", "space_group": "C2/m", "property": "electric field gradients and quadrupole couplings", "method": {"name": "r²SCAN", "program": "dft", "known_error": "In our tests on 74 crystals, 83 quadrupole couplings of various elements lay typically 10% from the measured ones, and within 25% four times in five, though small ones can be far off."}, "notes": ["The gradients are for atoms at rest. Vzz is the tensor's principal value of largest size. A coupling is the size of eQVzz/h, for the isotope's tabulated quadrupole moment Q (Stone, IAEA, INDC(NDS)-0833, 2021). A site's number counts its element's sites in the structure's order.", "Spin–orbit coupling is left out, which can move the gradients at and beside Hf. In our tests it moved some heavy elements' by next to nothing, and Bi's in Bi₂Se₃ by over half.", "The remaining notes are on the crystal's structure and ground state.", "The gap in r²SCAN is typically 20 to 30% too narrow, by our tests."], "caution": "Some of these results are doubtful; see the notes after them.", "structure": {"cell": {"a": 5.529, "b": 9.576, "c": 5.443, "beta": 109.79}, "sites": [["Mg", "2a", 0, 0, 0], ["Mg", "4g", 0, 0.333, 0], ["Hf", "4h", 0, 0.1667, 0.5], ["Zr", "2d", 0, 0.5, 0.5], ["N", "4i", 0.2437, 0, 0.7377], ["N", "8j", 0.2468, 0.3322, 0.7372]], "relaxed_in": "r²SCAN", "starting_structure": "a calculated one from the Alexandria database"}, "values": {"sites": {"Mg1": {"Vzz_1e21_V_per_m2": -0.178, "asymmetry": 0.05, "isotope": "25Mg", "quadrupole_coupling_size_MHz": 0.855, "highest_NQR_line_MHz": 0.256}, "Mg2": {"Vzz_1e21_V_per_m2": 0.091, "asymmetry": 0.44, "isotope": "25Mg", "quadrupole_coupling_size_MHz": 0.437, "highest_NQR_line_MHz": 0.127}, "Hf": {"Vzz_1e21_V_per_m2": 4.75, "asymmetry": 0.03, "isotope": "177Hf", "quadrupole_coupling_size_MHz": 387, "highest_NQR_line_MHz": 83.0}, "Zr": {"Vzz_1e21_V_per_m2": 2.45, "asymmetry": 0.05, "isotope": "91Zr", "quadrupole_coupling_size_MHz": 10.4, "highest_NQR_line_MHz": 3.12}, "N1": {"Vzz_1e21_V_per_m2": -0.18, "asymmetry": 0.84, "Vzz_axis": "at 76° to its shortest bond (to Hf)", "isotope": "14N", "quadrupole_coupling_size_MHz": 0.089, "highest_NQR_line_MHz": 0.085}, "N2": {"Vzz_1e21_V_per_m2": -0.176, "asymmetry": 0.7, "Vzz_axis": "at 76° to its shortest bond (to Hf)", "isotope": "14N", "quadrupole_coupling_size_MHz": 0.087, "highest_NQR_line_MHz": 0.08}}}, "ground_state": {"method": "r²SCAN", "program": "dft", "energy_above_hull_meV_per_atom": 13, "magnetic_order": "none"}, "notes_on_the_results": {"notes": ["By Löwdin's projections, N1's p orbital along the axis of Vzz holds 1.52 electrons, and the two across it 1.52 each on average; N2's p orbital along the axis of Vzz holds 1.52 electrons, and the two across it 1.52 each on average. These counts move charge from anions to cations, so they compare only between sites with like neighbours, and to about 0.03 electron. In our tests an imbalance of under 0.2 electron followed the gradient poorly.", "Where the asymmetry is near 1, Vzz's sign and axis say little."]}, "run_times": {"this_property": ["r²SCAN single point with electric field gradients (12 atoms, 288 k-points): 18 s on 4 vCPUs (AMD EPYC).", "r²SCAN single point (12 atoms, 288 k-points): 24 s on 4 vCPUs (AMD EPYC).", "Together these used 2.8 vCPU-minutes."]}}